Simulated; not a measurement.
{"reaction": "Ni(acac)2 + H2O → Ni(OH)(acac) + Hacac", "what": "Exchange of acac in bis(acetylacetonato)nickel with H2O, in the gas", "ligands": {"acac": "acetylacetonato", "OH": "hydroxo"}, "about": "Each species is calculated as one uncharged molecule in vacuum, in its lowest form found, whatever its form in a real solid, liquid or vapour. Molecules are chosen to fill series, and some have never been made.", "series": ["Exchange of acac in M(acac)2 with H2O, in the gas", "Exchange of X in NiX2 with H2O, in the gas", "Exchange of acac in Ni(acac)2 with a co-reactant, in the gas"], "method": {"program": "The DFT code, in Gaussian basis sets, with all electrons and scalar relativity (X2C).", "structures": "Shapes, conformers and spins were searched with the learned potential OrbMol-v2. The lowest few of each spin were then relaxed in PBE0-D3(BJ), which also gave the harmonic vibrations. That used x2c-TZVPPall on C and H, and the energies' basis on other atoms.", "energies": "Single points on those structures, each with a search for lower electronic states, in x2c-TZVPPall (quadruple zeta from K on) with added diffuse functions, and with no counterpoise correction. Open shells are unrestricted, and so is a singlet where that lowers it. Each species has the spin that is lowest in ωB97M-V, which is the main method. ωB97M(2) is a double hybrid. Its second-order term can fail badly for a partly filled d shell, above all in the first row.", "CCSD(T)": "On restricted Hartree–Fock orbitals, in x2c-TZVPPall, plus MP2's change on going to x2c-QZVPPall with added diffuse functions. Hf to Hg instead have cc-pwCVTZ-PP and cc-pwCVQZ-PP, with core potentials. The valence is correlated, with any shells just under it, and the rest is frozen. It isn't extrapolated to a complete basis.", "thermal_terms": "An ideal gas at 1 bar, of rigid rotors with PBE0-D3(BJ)'s unscaled harmonic vibrations. The entropy of modes under about 100 cm⁻¹ is damped by Grimme's formula. Only one conformer counts, so entropies and free energies of floppy molecules are rough. All the methods share these terms, and the spin–orbit shift.", "charges_and_bond_orders": "Intrinsic charges and spin populations come from the DFT code's own form of intrinsic atomic orbitals, and bond orders are Wiberg–Mayer indices in similar orbitals.", "spin_orbit_coupling": "Only degenerate radicals' first-order lowering is counted, from their PBE0 orbitals, or for a free atom from the DFT code's built-in PBE atom."}, "check_against_measurements": "This reaction counts as unchecked, as the check had too few cases like it. On 30 measured exchange enthalpies (nearly all the mean, per ligand, of replacing all of a centre's halides, methyls or hydrides with HF or water), ωB97M-V is off by a mean of 5 kJ/mol (11%), and passes the marks that were set beforehand.", "check_of_the_search": "Of 139 random reactions that were searched again, with 2.5 times the effort and other random starts, 0 of 263 species and 2 of 32 saddles came out over 4 kJ/mol lower. The largest fall in a barrier was 41 kJ/mol (13%). The reaction enthalpies moved by a mean of 0.1 kJ/mol (0.04%). That leaves out 1 whose repeat hadn't ended.", "doubts": ["Some of these results are doubtful; see the notes after them."], "products_less_reactants": {"enthalpy_at_298_K_kJ_per_mol": {"ωB97M-V": 108.7, "PBE0-D3(BJ)": 101.1, "r²SCAN-D4": 123.5, "ωB97M(2)": 147.2, "CCSD(T)": 130.4}, "agreement": "The 5 values agree on its sign. They span 46 kJ/mol, or 42% of ωB97M-V's.", "its_parts_kJ_per_mol": {"ωB97M-V electronic energy": 111.4, "spin–orbit shift": 0.0, "PBE0-D3(BJ) zero-point energy": -0.1, "heating to 298 K": -2.7}, "PBE0-D3(BJ)_entropy_at_298_K_J_per_mol_K": 88, "ωB97M-V_Gibbs_energy_at_1_bar_kJ_per_mol": {"298 K": 82, "500 K": 64, "700 K": 45}, "D3(BJ)_dispersion's_part_of_PBE0's_value_kJ_per_mol": 8.0}, "barrier": {"path": "One step, in the reactant's spin, in which one molecule of the co-reactant binds to the centre, and passes a hydrogen to the leaving ligand's donor atom. No other mechanism was searched, and one may be faster. No saddle in the product's spin was searched, nor the crossing to it, so the real rate may be higher or lower by powers of ten. Any complex of the two reactants isn't calculated here. Where a Lewis acid meets a base such as NH3 or H2O, the barrier from their complex can be higher by 100 kJ/mol or more.", "no_result": "In 32 tries the learned potential OrbMol-v2 found no saddle point that joins these reactants and products. That doesn't show that there is none."}, "repeat_with_ωB97M-V's_structures": {"reaction": {"enthalpy_at_298_K_kJ_per_mol": {"ωB97M-V": 108.5, "PBE0-D3(BJ)": 102.9, "r²SCAN-D4": 126.6, "ωB97M(2)": 148.6}, "change_from_the_first_kJ_per_mol": {"ωB97M-V electronic energy": -1.0, "zero-point energy": 1.1}}}, "species": [{"species": "Ni(acac)2", "name": "bis(acetylacetonato)nickel", "formula": "C10H14NiO4", "spin": "singlet", "⟨S²⟩_in_ωB97M-V": 0.188, "spins_tried": ["singlet", "triplet"], "electronic_energies_of_other_low_spins_over_this_one_kJ_per_mol": {"triplet": {"ωB97M-V": 3.9, "PBE0-D3(BJ)": 0.8, "r²SCAN-D4": 22.3, "ωB97M(2)": 45.3}}, "starts_relaxed": {"by the learned potential": 66, "by DFT, until clearly higher": 3}, "in_PBE0-D3(BJ)": {"bonds_to_the_centre": [{"ligand": "acac", "count": 2, "binds": "by 2 of its 2 possible donor atoms", "distances_Å": {"Ni–O": [1.856, 1.857]}, "sum_of_those_bonds'_orders": 0.74, "ligand's_intrinsic_charge_e": -0.55}], "angles_degrees": {"O–Ni–O": [86, 94, 180]}, "centre's_charge_e": {"intrinsic": 1.1, "Bader": 1.18}, "centre's_intrinsic_spin_population": 0.0, "dipole_moment_D": 0.0, "highest_filled_level_eV": -6.22, "orbital_gap_eV": 5.15, "zero_point_energy_kJ_per_mol": 597.7, "entropy_at_298_K_J_per_mol_K": 535, "strongest_harmonic_infrared_bands_[cm⁻¹,km/mol]": [[1455, 253], [1474, 139], [1516, 269], [1580, 781], [1645, 1052]], "atoms_Å": "Ni 0.000 0.000 0.000; C -1.939 -2.473 2.697; C -1.668 -1.755 1.410; O -0.634 -1.025 1.412; C -2.529 -1.920 0.326; C -2.327 -1.277 -0.894; C -3.289 -1.493 -2.022; O -1.368 -0.493 -1.153; H -2.831 -3.093 2.644; H -2.052 -1.740 3.498; H -1.077 -3.093 2.949; H -3.384 -2.570 0.436; H -3.713 -0.532 -2.320; H -4.092 -2.177 -1.754; H -2.748 -1.886 -2.884; C 1.942 2.467 -2.699; C 1.669 1.751 -1.412; O 0.634 1.024 -1.414; C 2.531 1.914 -0.328; C 2.328 1.274 0.894; C 3.291 1.492 2.022; O 1.368 0.493 1.155; H 2.842 3.075 -2.650; H 2.039 1.735 -3.503; H 1.087 3.101 -2.943; H 3.388 2.561 -0.439; H 2.751 1.900 2.878; H 3.703 0.530 2.331; H 4.101 2.165 1.749"}}, {"species": "H2O", "name": "water", "formula": "H2O", "smiles": "O", "spin": "singlet"}, {"species": "Ni(OH)(acac)", "name": "(acetylacetonato)(hydroxo)nickel", "formula": "C5H8NiO3", "spin": "triplet", "⟨S²⟩_in_ωB97M-V": 2.008, "spins_tried": ["singlet", "triplet"], "electronic_energies_of_other_low_spins_over_this_one_kJ_per_mol": {"broken-symmetry singlet (a mixture of spins, with ⟨S²⟩ = 0.75 in ωB97M-V)": {"ωB97M-V": 39.8, "PBE0-D3(BJ)": 35.8, "r²SCAN-D4": 30.6, "ωB97M(2)": 22.5}}, "starts_relaxed": {"by the learned potential": 66, "by DFT, until clearly higher": 3}, "in_PBE0-D3(BJ)": {"bonds_to_the_centre": [{"ligand": "OH", "count": 1, "distances_Å": {"Ni–O": 1.755}, "bond_order": 0.69, "relaxed_force_constant_N_per_m": 346, "ligand's_intrinsic_charge_e": -0.61}, {"ligand": "acac", "count": 1, "binds": "by 2 of its 2 possible donor atoms", "distances_Å": {"Ni–O": [1.861, 1.933]}, "sum_of_those_bonds'_orders": 0.64, "ligand's_intrinsic_charge_e": -0.64}], "angles_degrees": {"O–Ni–O": [95, 110, 155]}, "centre's_charge_e": {"intrinsic": 1.25, "Bader": 1.24}, "centre's_intrinsic_spin_population": 1.66, "dipole_moment_D": 4.37, "highest_filled_level_eV": -7.09, "orbital_gap_eV": 4.91, "zero_point_energy_kJ_per_mol": 331.4, "entropy_at_298_K_J_per_mol_K": 445, "strongest_harmonic_infrared_bands_[cm⁻¹,km/mol]": [[670, 209], [692, 92], [1441, 244], [1578, 506], [1649, 412]], "atoms_Å": "Ni 0.000 0.000 0.000; O -1.746 -0.130 -0.131; H -2.232 -0.475 0.617; C 3.945 1.237 -0.343; C 2.739 0.582 0.250; O 1.675 0.674 -0.452; C 2.831 -0.069 1.474; C 1.766 -0.732 2.104; C 2.004 -1.416 3.416; O 0.591 -0.812 1.652; H 3.733 2.296 -0.505; H 4.144 0.799 -1.323; H 4.825 1.135 0.287; H 3.792 -0.076 1.968; H 3.031 -1.314 3.760; H 1.326 -0.999 4.163; H 1.757 -2.475 3.316"}}, {"species": "Hacac", "name": "acetylacetone (enol)", "formula": "C5H8O2", "smiles": "CC(=O)/C=C(/C)O", "spin": "singlet"}], "notes_on_the_results": {"doubts": ["In ωB97M-V, Ni(acac)2 is a mixture of spins (⟨S²⟩ is 0.19, against 0.00 for a pure singlet), and its energy isn't corrected for that.", "In ωB97M-V the triplet of Ni(acac)2 is only 4 kJ/mol higher, which is too little to be sure of its spin.", "The DFT code warned of Ni(acac)2 in r²SCAN-D4 (unstable start), so that method's value is less sure."]}, "run_times": ["search over shapes, conformers and spins, with the learned potential OrbMol-v2, 4 runs (3 to 29 atoms): 13 to 463 s each on 4 vCPUs (AMD EPYC).", "PBE0-D3(BJ) relaxations and vibrations, in the DFT code (29 atoms): 1,256 s on 16 vCPUs (AMD EPYC).", "single points in four functionals, with PBE0's charges and bond orders, in the DFT code, 3 runs (29 atoms): 294 to 892 s each on 16 vCPUs (AMD EPYC, Intel Xeon).", "PBE0-D3(BJ) relaxations and vibrations, in the DFT code, 2 runs (3 to 15 atoms): 7 to 47 s each on 4 vCPUs (AMD EPYC).", "single points in four functionals, with PBE0's charges and bond orders, in the DFT code, 4 runs (3 to 15 atoms): 9 to 73 s each on 4 vCPUs (AMD EPYC).", "PBE0-D3(BJ) relaxations and vibrations, in the DFT code (17 atoms): 690 s on 8 vCPUs (AMD EPYC).", "single points in four functionals, with PBE0's charges and bond orders, in the DFT code, 3 runs (17 atoms): 250 to 373 s each on 8 vCPUs (AMD EPYC).", "CCSD(T) in a triple-zeta basis, and MP2 in a quadruple-zeta one, in the DFT code (29 atoms): 113 s on one H100.", "CCSD(T) in a triple-zeta basis, and MP2 in a quadruple-zeta one, in the DFT code (3 atoms): 3 s on 4 vCPUs (AMD EPYC).", "CCSD(T) in a triple-zeta basis, and MP2 in a quadruple-zeta one, in the DFT code (17 atoms): 76 s on one H200.", "CCSD(T) in a triple-zeta basis, and MP2 in a quadruple-zeta one, in the DFT code (15 atoms): 54 s on 16 vCPUs (AMD EPYC).", "search for the saddle point, with the learned potential OrbMol-v2 (32 atoms): 679 s on 4 vCPUs (Intel Xeon).", "ωB97M-V relaxation and vibrations, in the DFT code (29 atoms): 680 s on 32 vCPUs (AMD EPYC).", "ωB97M-V relaxation and vibrations, in the DFT code (3 atoms): 12 s on 4 vCPUs (AMD EPYC).", "ωB97M-V relaxation and vibrations, in the DFT code (17 atoms): 764 s on 16 vCPUs (Intel Xeon).", "ωB97M-V relaxation and vibrations, in the DFT code (15 atoms): 200 s on 8 vCPUs (Intel Xeon)."]}